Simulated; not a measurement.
{"formula": "C16H14N2O3S", "space_group": "P-1", "property": "orbital make-up of the electronic states", "method": {"name": "r²SCAN+rVV10, with Löwdin's projections of the states", "program": "our DFT code", "known_error": "In our tests on 61 crystals, our DFT code and VASP agreed within 0.05 eV on a centre and 1 point on a share nine times in ten, but another choice of orbitals often changes a share by 10 to 60% of itself, and typically moves a centre by 0.1 eV, or by 0.3 for an early metal's d and 0.7 for a metal's p."}, "notes": ["Our DFT code projects the states on free atoms' orbitals, made orthogonal by Löwdin's method, and our own script averages over energy, so counts and shares are approximate.", "A shell's centre is the mean energy of the middle 80% of its filled states, over all its element's atoms, and its marks are the means around their 10% and 90% points. Its count includes its share of the bonds, so a formally empty shell has one too.", "Energies are from the valence-band top, and states are counted down to −12 eV. A shell may have gaps between its marks, so its centre is a mean and needn't be a level. Weight in a distant band can pull a mark far out, and the centre too.", "The shares of the highest filled and the lowest empty state are means over any states that are degenerate with them. Those within 0.3 eV can differ, since a flatter band nearby can outweigh that state.", "The rest of the states lies in shells that aren't named, such as most elements' outer s, or in no orbital, as between the atoms.", "The remaining notes are on the crystal's structure and ground state.", "In a crystal of molecules, the gap in r²SCAN+rVV10 was typically 35 to 45% narrower than by G₀W₀ in our tests."], "caution": "Some of these results are doubtful; see the notes after them.", "structure": {"cell": {"a": 8.141, "b": 8.422, "c": 11.519, "alpha": 94.23, "beta": 113.63, "gamma": 105.11}, "sites": [["C", "2i", 0.0264, 0.3943, 0.2669], ["C", "2i", 0.04, 0.4955, 0.6798], ["C", "2i", 0.0602, 0.6801, 0.3609], ["C", "2i", 0.1424, 0.2702, 0.5573], ["C", "2i", 0.1911, 0.4535, 0.2539], ["C", "2i", 0.2037, 0.5526, 0.6585], ["C", "2i", 0.2238, 0.7355, 0.34], ["C", "2i", 0.2549, 0.4435, 0.5982], ["C", "2i", 0.2907, 0.6258, 0.2913], ["C", "2i", 0.2893, 0.0885, 0.8123], ["C", "2i", 0.3188, 0.8396, 0.0684], ["C", "2i", 0.3022, 0.2801, -0.0041], ["C", "2i", 0.3753, 0.0171, 0.7505], ["C", "2i", 0.4077, 0.7668, 0.0094], ["C", "2i", 0.3966, 0.1996, 0.9321], ["C", "2i", 0.4287, 0.9463, 0.1889], ["H", "2i", 0.0508, 0.7392, 0.7601], ["H", "2i", 0.1235, 0.0369, 0.4689], ["H", "2i", 0.1667, 0.8123, 0.0232], ["H", "2i", 0.1372, 0.0605, 0.7668], ["H", "2i", 0.2461, 0.3679, 0.2175], ["H", "2i", 0.2076, 0.3376, 0.9288], ["H", "2i", 0.214, 0.186, 0.0253], ["H", "2i", 0.2859, 0.6846, 0.6885], ["H", "2i", 0.3033, 0.2081, 0.4754], ["H", "2i", 0.2924, 0.9365, 0.6553], ["H", "2i", 0.3234, 0.6808, 0.9169], ["H", "2i", 0.3765, 0.4863, 0.5779], ["H", "2i", 0.4214, 0.6741, 0.2826], ["H", "2i", 0.406, 0.3762, 0.0809], ["O", "2i", 0.1256, 0.9958, 0.1873], ["O", "2i", 0.3287, 0.9066, 0.3805], ["O", "2i", 0.4384, 0.1846, 0.3522], ["N", "2i", 0.0089, 0.7898, 0.4209], ["N", "2i", 0.1913, 0.1638, 0.4945], ["S", "2i", 0.3196, 1.0217, 0.2734]], "relaxed_in": "r²SCAN+rVV10", "starting_structure": "a measured one from the Crystallography Open Database"}, "values": {"filled_shells": {"C 2p": {"electrons_per_atom": 2.8, "centre_eV": -5.2, "lower_mark_eV": -9.8, "upper_mark_eV": -1.5}, "H 1s": {"electrons_per_atom": 0.7, "centre_eV": -6.16, "lower_mark_eV": -10.2, "upper_mark_eV": -3.6}, "O 2p": {"electrons_per_atom": 4.5, "centre_eV": -4.64, "lower_mark_eV": -8.2, "upper_mark_eV": -2.8}, "N 2p": {"electrons_per_atom": 3.9, "centre_eV": -4.71, "lower_mark_eV": -9.8, "upper_mark_eV": -0.5}, "S 3p": {"electrons_per_atom": 1.4, "centre_eV": -7.86, "lower_mark_eV": -10.8, "upper_mark_eV": -4.5}}, "shares_within_0.3_eV_of_the_valence_band_top_percent": {"C 2p": 49, "N 2p": 47, "O 2p": 2, "the rest": 2}, "shares_within_0.3_eV_of_the_conduction_band_bottom_percent": {"C 2p": 80, "N 2p": 11, "S 3p": 2, "O 2p": 2, "H 1s": 1, "the rest": 5}, "shares_of_the_highest_filled_state_percent": {"N 2p": 49, "C 2p": 47, "O 2p": 2, "the rest": 2}, "shares_of_the_lowest_empty_state_percent": {"C 2p": 80, "N 2p": 11, "H 1s": 1, "O 2p": 1, "S 3p": 1, "the rest": 5}}, "ground_state": {"method": "r²SCAN+rVV10", "program": "our DFT code", "energy_above_hull_meV_per_atom": 215, "magnetic_order": "none"}, "notes_on_the_results": {"notes": ["What a shell has below the lowest energy that is counted, as in the 2s bands of N, O and F, is left out, so its count can be short. That limit may run through a band here, so the marks and centres of H 1s and S 3p may depend on it.", "The remaining notes are on the crystal's structure and ground state.", "Its volume ends 8% smaller than in the measured structure from which it began. The calculation leaves out thermal and zero-point expansion."]}, "run_times": {"this_property": ["Our DFT code, r²SCAN+rVV10 single point with density of states (72 atoms, 48 k-points, 336-point k-mesh for the density of states): 7.6 min on 16 vCPUs (Intel Xeon)."]}}